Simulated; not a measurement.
{"formula": "Cs2Be2S3", "space_group": "C2/c", "property": "band gap under pressure", "method": {"name": "r²SCAN+rVV10, from cells of slightly less and more volume with the shape and atoms relaxed, at 0 K", "program": "dft", "known_error": "In our tests of r²SCAN on nine mostly stiff crystals without moments, the gap's dE/d ln V was on average 1.0 eV from the measured one and its dE/dP 7 meV per GPa, though a soft crystal's error per GPa can be many times that."}, "notes": ["The remaining notes are on the crystal's structure and ground state.", "The gap in r²SCAN+rVV10 is typically 20 to 30% too narrow, by our tests."], "caution": "Some of these results are doubtful; see the notes after them.", "structure": {"cell": {"a": 9.294, "b": 12.795, "c": 6.933, "beta": 103.48}, "sites": [["Cs", "8f", 0.2452, 0.0979, 0.0729], ["Be", "8f", 0.1534, 0.3009, 0.4049], ["S", "4e", 0, 0.3968, 0.25], ["S", "8f", 0.1286, 0.1678, 0.5485]], "relaxed_in": "r²SCAN+rVV10", "starting_structure": "a guess, made by putting other elements into another crystal's structure, and relaxing or resizing it with learned potentials"}, "values": {"gap_slope_with_pressure_meV_per_GPa": -70.8, "gap_slope_with_log_volume_eV": 1.36, "least_direct_gap_slope_with_log_volume_eV": 0.54, "hydrostatic_bulk_modulus_GPa": 19.3}, "ground_state": {"method": "r²SCAN+rVV10", "program": "dft", "energy_above_hull_meV_per_atom": 23, "band_gap_eV": 3.79, "magnetic_order": "none"}, "notes_on_the_results": {"notes": ["With 2% less and more volume (steps of 0.02 in ln V), and the shape and atoms relaxed, the pressure changes by +0.41 and −0.36 GPa, which is a bulk modulus of 19.3 GPa. Each 1% of volume changes a by 0.26%, b by 0.34% and c by 0.41%, and the angles too.", "The r²SCAN+rVV10 gap changes by −27 meV when squeezed and by +27 meV when stretched, so dE/d ln V is 1.36 eV and dE/dP is −70.8 meV per GPa.", "The least direct gap changes by −11 meV when squeezed and by +11 meV when stretched, so its dE/d ln V is 0.54 eV and its dE/dP is −28.3 meV per GPa.", "A slope of under 1 eV in the volume is within the method's error, so even its sign is unsure."]}, "run_times": {"this_property": ["r²SCAN+rVV10 relaxation in a fixed cell, 9 runs (14 atoms, 96 k-points): from 7 s (1 step) to 26 s (4 steps) on 16 vCPUs (Intel Xeon), summing to 2.5 min.", "r²SCAN+rVV10 single point with band energies, 3 runs (14 atoms, 24 k-points): from 6 s (bands at 50 k-points) to 12 s (bands at 36 k-points) on 16 vCPUs (Intel Xeon), summing to 25 s.", "Together these used 46 vCPU-minutes."]}}